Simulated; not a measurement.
{"material": "amorphous SiO₂/largely crystalline HfO₂ with an oxide layer of 50% Pr and 50% Zr", "family": "dipole layers between amorphous silica and largely crystalline hafnia", "design": {"dopant": "Zr", "codopant": "Pr", "share": 50}, "added_cations_1e14_per_cm2": {"Pr": 3.63, "Zr": 3.63}, "method": "Learned potentials made this structure. NEP89 quenched the two films, and PET-MAD relaxed them, and then, with every mass set to 25 u, melted the middle of the stack at 5000 K, held it at 3200 K for 4.5 ps, cooled it to 1400 K in 9 ps and then to 100 K, and relaxed it. r²SCAN in our DFT code at 500 eV (PAW, Γ point, dipole correction) then relaxed it for up to 12 steps, towards 0.12 eV/Å. Atoms tagged 0 stayed where the potentials put them, and those tagged 2 moved as one body. The undoped stacks' and crystalline oxides' values were calculated beforehand in our DFT code, with the same PAW files. A threshold shift is the vacuum step of a blank, which is the same stack with a layer of HfO₂, less this stack's. The learned potential is poor for open 4f shells, so it melted La in place of Pr, and only the DFT relaxation tells the two apart. There Pr is trivalent, with its 4f electrons held in the core, so their levels are left out of the gap.", "check_against_measurements": "This method missed its check: for six elements, differences between mean shifts were 0.32 V off, where 0.25 was allowed and predicting no change gives 0.44. That supports a large change's direction, and not its size. The other quantities are unchecked. No measured shift was compared for Pr. No measured shift was compared for Zr.", "limits": "There is no silicon channel, gate metal or fixed charge, and the layer was put at the interface by hand. The potentials have no explicit long-range electrostatics. PET-MAD's energies favour large dipoles more than r²SCAN's do, so it probably exaggerates differences between layers. The slab's free faces can set its gap. The melt's height is fixed by an assumed volume for each oxide, which the added thickness mostly repeats.", "note": "This is one small glass. Its step scatters from glass to glass by 0.6 to 1.2 V, depending on the layer, so only the mean of many is a prediction. A state's shares are as our DFT code divides it among the atoms, and another division would give other shares.", "caution": "Some of these results are doubtful; see the notes after them.", "zero_of_the_shifts": "The blank only adds HfO₂ to HfO₂, which should shift nothing, yet its vacuum step lies 0.26 ± 0.05 V from that of the stack with no layer, for an unknown cause. So the zero of these shifts is unsure by about that much, and those from the blank were mostly more negative than the measured ones.", "threshold_shift_of_all_cells_V": {"mean": -0.477, "standard_error": 0.066, "cells": 127, "mean_from_the_stack_with_no_layer": -0.214}, "r2SCAN": {"vacuum_step_hafnia_less_silica_eV": -1.071, "slab_gap_eV": 4.207, "highest_filled_state_shares": {"O": 0.94, "Si": 0.03, "Hf": 0.0, "Zr": 0.0, "Pr": 0.02}, "lowest_empty_state_shares": {"O": 0.39, "Si": 0.0, "Hf": 0.6, "Zr": 0.0, "Pr": 0.0}, "threshold_shift_V": -0.619, "largest_force_left_eV_per_angstrom": 0.104, "dopants": {"Pr": {"effective_coordination_number": 5.99, "oxygen_bond_angstrom": 2.444, "share_of_its_oxygens_on_Si": 0.52, "share_of_its_oxygens_on_Hf": 0.43}, "Zr": {"effective_coordination_number": 4.71, "oxygen_bond_angstrom": 2.056, "share_of_its_oxygens_on_Si": 0.28, "share_of_its_oxygens_on_Hf": 0.56}}, "Si_O_Si_bridges": 42, "oxygens_on_one_Si": 12, "O_O_bonds": 0}, "structure_from_the_learned_potentials": {"cell_angstrom": [10.5, 10.5, 29.0], "elements": "O O O O O O O O O Si O O Si Si O Si Si Si O O O O O O O Si O O O O O Si O O O O O O O O O O Si Si Si O Si O O O Si O O O Si Si O O Si Si Si O Si O Si Si O O Si O Si Si O Hf O O O O O O O Hf Hf O O O Hf Hf O Hf O O O Hf Hf O Hf O O O Hf O O O O O O Hf O O O O Hf O O Hf O Hf Hf O O O O Hf O Hf O O O O O Hf O Hf Hf O Hf Hf O Hf O Hf O O O Zr Pr Zr O Zr O O O O Zr O Pr O Pr O O Pr O O O O", "tags": "1001000100101011101011011101100011011110001100100000001011101111101100002221211212211121211222111111121212112122211111221221121112222212212221221111111111111111111111", "positions_angstrom": [[2.979, 2.76, 9.65], [7.977, 2.748, 6.781], [0.426, 9.484, 7.363], [2.72, 4.672, 11.656], [2.584, 2.646, 5.654], [4.185, 0.449, 6.115], [9.515, 9.741, 5.177], [1.729, 6.096, 9.764], [2.039, 4.202, 7.68], [7.746, 1.691, 7.977], [0.545, 3.041, 12.656], [6.371, 1.012, 7.52], [2.395, 1.251, 9.417], [0.568, 9.525, 5.737], [7.192, 8.31, 10.631], [5.296, 5.041, 9.588], [1.835, 5.999, 11.353], [9.56, 9.828, 8.151], [5.944, 0.284, 10.287], [1.297, 8.131, 5.24], [8.658, 5.987, 10.104], [3.443, 0.061, 9.704], [8.597, 4.931, 5.54], [9.401, 7.945, 11.821], [7.637, 2.063, 9.547], [3.397, 3.298, 11.106], [0.085, 3.268, 6.152], [0.097, 9.183, 16.203], [4.682, 8.48, 10.529], [8.351, 9.051, 7.396], [9.152, 0.88, 7.981], [5.559, 10.349, 6.773], [2.588, 1.298, 16.341], [0.306, 5.71, 11.836], [2.138, 6.81, 7.415], [1.192, 1.195, 10.541], [9.586, 9.254, 9.639], [7.003, 2.249, 12.004], [5.177, 2.913, 14.05], [9.245, 4.48, 8.124], [2.243, 1.184, 7.806], [7.773, 6.522, 7.491], [9.277, 6.314, 11.606], [2.257, 7.154, 13.952], [9.147, 3.828, 6.615], [1.614, 5.299, 5.357], [6.398, 2.128, 14.837], [8.038, 7.598, 5.154], [1.598, 0.23, 5.404], [6.657, 4.666, 8.75], [1.607, 3.85, 6.162], [4.051, 5.562, 8.674], [10.165, 6.702, 6.52], [6.602, 9.758, 5.633], [7.19, 1.174, 10.859], [1.216, 6.734, 6.08], [4.928, 3.815, 10.684], [5.832, 7.46, 12.89], [4.854, 9.791, 9.585], [2.69, 1.112, 6.237], [5.85, 7.661, 11.305], [2.409, 7.192, 12.285], [8.608, 9.032, 10.904], [10.072, 5.106, 15.491], [1.309, 1.662, 12.179], [8.066, 5.465, 8.671], [5.764, 6.123, 10.702], [8.286, 0.039, 11.46], [8.619, 6.443, 6.118], [5.19, 9.317, 8.005], [2.451, 5.576, 8.428], [8.099, 9.102, 5.784], [5.544, 3.928, 22.029], [4.074, 7.428, 23.416], [2.778, 2.181, 23.791], [7.185, 3.963, 18.019], [5.22, 9.178, 23.842], [6.855, 2.287, 20.171], [7.075, 0.731, 14.522], [8.073, 3.929, 21.839], [2.637, 9.45, 17.871], [6.66, 5.678, 22.319], [1.409, 2.181, 22.316], [2.152, 2.195, 20.154], [1.551, 3.358, 15.364], [5.771, 2.196, 16.357], [1.411, 9.18, 22.314], [0.43, 5.609, 18.551], [10.472, 2.178, 23.843], [8.382, 0.451, 19.784], [4.501, 7.519, 18.249], [2.779, 9.183, 23.788], [2.777, 5.684, 23.79], [4.074, 0.428, 23.419], [8.401, 3.887, 19.714], [5.156, 5.597, 16.423], [2.979, 4.014, 19.725], [6.946, 9.15, 20.207], [9.456, 5.702, 19.933], [0.855, 0.606, 18.382], [5.554, 9.292, 18.607], [2.824, 7.43, 21.831], [1.635, 5.588, 20.197], [5.218, 5.677, 23.841], [5.102, 9.541, 16.511], [8.028, 5.681, 23.795], [4.477, 0.808, 18.762], [5.906, 2.127, 18.343], [0.294, 3.93, 22.029], [9.403, 9.229, 19.404], [0.295, 7.43, 22.028], [10.472, 9.18, 23.842], [9.324, 7.429, 23.421], [4.549, 3.684, 18.454], [9.382, 2.142, 19.775], [8.454, 4.196, 16.303], [7.838, 6.07, 15.938], [3.058, 7.506, 19.681], [4.072, 3.927, 23.419], [8.074, 0.43, 21.837], [1.557, 9.098, 20.176], [8.03, 2.181, 23.796], [8.075, 7.428, 21.837], [2.692, 0.285, 19.635], [1.827, 4.062, 18.029], [6.661, 2.18, 22.321], [4.142, 5.727, 19.883], [7.089, 0.398, 18.256], [6.928, 5.701, 20.086], [2.823, 0.43, 21.833], [5.546, 0.43, 22.029], [9.326, 0.428, 23.42], [0.295, 0.43, 22.025], [1.409, 5.681, 22.315], [5.584, 5.782, 18.402], [5.22, 2.178, 23.846], [6.662, 9.179, 22.319], [0.536, 9.006, 18.136], [5.548, 7.428, 22.028], [9.324, 3.929, 23.423], [8.029, 9.182, 23.794], [8.245, 7.431, 19.617], [2.821, 3.93, 21.835], [10.471, 5.68, 23.844], [9.745, 4.027, 17.962], [0.831, 2.272, 17.133], [9.343, 0.23, 14.499], [0.827, 4.539, 14.025], [7.563, 3.328, 14.742], [3.217, 9.927, 16.09], [4.139, 9.212, 20.077], [0.659, 7.081, 14.281], [2.669, 5.584, 14.332], [8.446, 5.585, 12.744], [9.588, 7.299, 15.647], [6.903, 7.561, 18.146], [3.811, 3.779, 15.85], [1.64, 7.207, 18.195], [6.56, 4.322, 12.653], [9.672, 2.053, 16.134], [8.295, 8.521, 14.863], [6.113, 7.618, 15.26], [0.809, 0.506, 13.16], [9.675, 7.175, 17.807], [3.059, 8.326, 14.726], [2.959, 2.159, 12.174]]}, "structure_after_r2SCAN": {"cell_angstrom": [10.5, 10.5, 29.0], "elements": "O O O O O O O O O Si O O Si Si O Si Si Si O O O O O O O Si O O O O O Si O O O O O O O O O O Si Si Si O Si O O O Si O O O Si Si O O Si Si Si O Si O Si Si O O Si O Si Si O Hf O O O O O O O Hf Hf O O O Hf Hf O Hf O O O Hf Hf O Hf O O O Hf O O O O O O Hf O O O O Hf O O Hf O Hf Hf O O O O Hf O Hf O O O O O Hf O Hf Hf O Hf Hf O Hf O Hf O O O Zr Pr Zr O Zr O O O O Zr O Pr O Pr O O Pr O O O O", "tags": "1001000100101011101011011101100011011110001100100000001011101111101100002221211212211121211222111111121212112122211111221221121112222212212221221111111111111111111111", "positions_angstrom": [[2.986, 2.722, 9.658], [7.977, 2.748, 6.781], [0.426, 9.484, 7.363], [2.661, 4.625, 11.639], [2.584, 2.646, 5.654], [4.185, 0.449, 6.115], [9.515, 9.741, 5.177], [1.721, 6.103, 9.736], [2.039, 4.202, 7.68], [7.746, 1.691, 7.977], [0.344, 3.007, 12.393], [6.371, 1.012, 7.52], [2.383, 1.227, 9.405], [0.568, 9.525, 5.737], [7.165, 8.319, 10.691], [5.282, 5.004, 9.567], [1.833, 5.978, 11.31], [9.56, 9.828, 8.151], [5.94, 0.285, 10.282], [1.297, 8.131, 5.24], [8.629, 5.997, 10.107], [3.439, 0.05, 9.706], [8.597, 4.931, 5.54], [9.398, 7.956, 11.803], [7.638, 2.062, 9.534], [3.358, 3.246, 11.13], [0.085, 3.268, 6.152], [-0.211, 9.105, 15.886], [4.663, 8.473, 10.516], [8.351, 9.051, 7.396], [9.152, 0.88, 7.981], [5.559, 10.349, 6.773], [2.545, 1.294, 16.166], [0.296, 5.697, 11.743], [2.138, 6.81, 7.415], [1.118, 1.136, 10.431], [9.545, 9.252, 9.635], [6.983, 2.347, 11.925], [4.994, 2.964, 13.713], [9.245, 4.48, 8.124], [2.243, 1.184, 7.806], [7.773, 6.522, 7.491], [9.282, 6.329, 11.587], [2.149, 7.101, 13.861], [9.147, 3.828, 6.615], [1.614, 5.299, 5.357], [6.172, 2.052, 14.446], [8.038, 7.598, 5.154], [1.598, 0.23, 5.404], [6.657, 4.666, 8.75], [1.607, 3.85, 6.162], [4.051, 5.562, 8.674], [10.165, 6.702, 6.52], [6.602, 9.758, 5.633], [7.168, 1.208, 10.856], [1.216, 6.734, 6.08], [4.885, 3.827, 10.7], [5.725, 7.251, 12.819], [4.851, 9.792, 9.584], [2.69, 1.112, 6.237], [5.812, 7.622, 11.27], [2.404, 7.174, 12.211], [8.585, 9.047, 10.91], [10.045, 5.036, 15.362], [1.143, 1.62, 12.058], [8.066, 5.465, 8.671], [5.791, 6.115, 10.617], [8.266, 0.06, 11.472], [8.619, 6.443, 6.118], [5.19, 9.317, 8.005], [2.451, 5.576, 8.428], [8.099, 9.102, 5.784], [5.442, 3.764, 21.614], [3.973, 7.265, 23.002], [2.677, 2.018, 23.377], [7.102, 3.759, 17.637], [5.119, 9.014, 23.427], [6.767, 2.116, 19.768], [6.792, 0.64, 14.11], [7.972, 3.766, 21.424], [2.513, 9.343, 17.456], [6.559, 5.514, 21.905], [1.308, 2.017, 21.902], [2.018, 2.049, 19.719], [1.364, 3.149, 15.005], [5.508, 2.024, 15.959], [1.31, 9.016, 21.9], [0.319, 5.472, 18.108], [10.37, 2.014, 23.428], [8.302, 0.299, 19.387], [4.407, 7.385, 17.86], [2.678, 9.019, 23.374], [2.676, 5.52, 23.376], [3.972, 0.264, 23.004], [8.321, 3.707, 19.342], [5.041, 5.427, 16.102], [2.86, 3.868, 19.318], [6.856, 9.0, 19.811], [9.357, 5.541, 19.521], [0.682, 0.45, 17.989], [5.46, 9.149, 18.279], [2.722, 7.266, 21.417], [1.509, 5.432, 19.77], [5.117, 5.514, 23.427], [5.064, 9.476, 16.227], [7.927, 5.517, 23.381], [4.4, 0.645, 18.424], [5.814, 1.951, 17.933], [0.192, 3.767, 21.615], [9.306, 9.063, 19.056], [0.193, 7.267, 21.614], [10.371, 9.016, 23.427], [9.223, 7.266, 23.007], [4.456, 3.517, 18.105], [9.31, 1.974, 19.453], [8.369, 4.035, 15.991], [7.698, 5.883, 15.598], [2.938, 7.362, 19.262], [3.971, 3.764, 23.005], [7.973, 0.266, 21.423], [1.454, 8.95, 19.764], [7.929, 2.018, 23.382], [7.974, 7.265, 21.423], [2.576, 0.143, 19.221], [1.762, 3.959, 17.591], [6.56, 2.016, 21.907], [4.015, 5.583, 19.49], [7.023, 0.259, 17.85], [6.831, 5.529, 19.686], [2.722, 0.266, 21.418], [5.444, 0.266, 21.615], [9.225, 0.264, 23.006], [0.194, 0.266, 21.611], [1.308, 5.518, 21.901], [5.47, 5.614, 18.052], [5.119, 2.015, 23.432], [6.56, 9.016, 21.904], [0.401, 8.875, 17.739], [5.446, 7.265, 21.614], [9.222, 3.765, 23.009], [7.928, 9.018, 23.38], [8.161, 7.269, 19.207], [2.72, 3.766, 21.421], [10.37, 5.516, 23.43], [9.681, 3.798, 17.653], [0.67, 2.162, 16.819], [9.082, 0.113, 14.248], [0.679, 4.456, 13.796], [7.381, 3.209, 14.491], [3.221, 9.958, 15.778], [4.013, 9.055, 19.695], [0.548, 7.105, 14.103], [2.491, 5.521, 14.239], [8.535, 5.58, 12.776], [9.365, 7.194, 15.307], [6.798, 7.406, 17.748], [3.621, 3.63, 15.602], [1.528, 7.078, 17.773], [6.508, 4.454, 12.596], [9.491, 1.945, 15.806], [8.044, 8.418, 14.58], [5.913, 7.492, 15.145], [0.637, 0.472, 13.036], [9.536, 7.043, 17.457], [3.015, 8.251, 14.591], [2.801, 2.106, 12.149]]}, "notes_on_the_results": {"known_limit": "Where our DFT code holds a lanthanide's 4f shell in the core, it uses pslibrary's PAW files with an added f projector. That projector was set by agreement with VASP, so a repeat in VASP isn't wholly independent. "}, "run_times": ["melt and quench of 2 cells with the learned potential PET-MAD, 64 runs (166 atoms): 2,256 to 5,454 s each on 4 vCPUs (AMD EPYC, Intel Xeon).", "r²SCAN relaxation in our DFT code, 128 runs (166 atoms): 138 to 1,035 s each on 16 vCPUs (AMD EPYC, Intel Xeon).", "HSE06 single point in our DFT code, 4 runs (166 atoms): 427 to 1,024 s each on 16 vCPUs (AMD EPYC, Intel Xeon)."]}